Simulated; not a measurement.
{"formula": "LiCu3MnSe4", "space_group": "P-43m", "property": "magnetocrystalline anisotropy and orbital moments", "method": {"name": "r²SCAN with spin–orbit coupling, by second variation with a local stand-in for r²SCAN's exchange–correlation kernel in the spins' response", "program": "dft", "known_error": "We haven't tested its orbital moments against measurements."}, "notes": ["Orbital moments are means over a site's atoms, within atomic spheres, in second variation, and positive where parallel to the atom's spin.", "The finest k-mesh has 256 points, with 107 empty bands and a smearing of 0.1 eV.", "The remaining notes are on the crystal's structure and ground state.", "r²SCAN can give a metal moments that are too large, or that the real one lacks, and can choose the wrong order."], "caution": "The crystal's structure or ground state is in some doubt; see the notes after the results.", "values": {"anisotropy_constant_MJ_per_m3": null, "spin_magnetisation_T": 0.19, "orbital_moments_μB": {"spins along a": {"Cu": 0.009, "Mn": 0.021, "Se": 0.007}}}, "structure": {"cell": {"a": 5.675}, "sites": [["Li", "1a", 0, 0, 0], ["Cu", "3c", 0, 0.5, 0.5], ["Mn", "1b", 0.5, 0.5, 0.5], ["Se", "4e", 0.2547, 0.2547, 0.2547]], "relaxed_in": "r²SCAN", "starting_structure": "a calculated one from the Open Quantum Materials Database"}, "ground_state": {"method": "r²SCAN", "program": "dft", "energy_above_hull_meV_per_atom": 35, "magnetic_order": "ferromagnetic"}, "notes_on_the_results": {"notes": ["Spin–orbit coupling is added to the collinear state by second variation. In r²SCAN the spin moments within atomic spheres are Cu −0.16, Mn 3.64, Se −0.08 μB.", "The crystal and its order are cubic, so to second order in the coupling no direction is favoured. The fourth-order constant that is left isn't calculated. In a metal it is usually some hundredths of a MJ/m³, but can be much more where an atom has a large orbital moment.", "The remaining notes are on the crystal's structure and ground state.", "The Mn ions lie on a symmetry axis and, by a rough count from the net moment, may have their d level partly filled. Uniform strains that split it led to no clearly lower state, but no run started from a Jahn–Teller distortion that alternates from ion to ion. So r²SCAN could have missed a gap that needs such a distortion, or an order of the orbitals or charges."]}, "run_times": {"this_property": ["r²SCAN single point with force-theorem magnetic anisotropy (9 atoms, 256 k-points, spin-polarised): 1.9 min on 4 vCPUs (Intel Xeon)."]}}